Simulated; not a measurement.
{"film": "amorphous In–Ga–Zn oxide (In:Ga:Zn = 10:1:1)", "defect": "one H in an oxygen vacancy", "method": "Plane-wave PAW DFT in VASP 6.6.1, with the potentials In_d, Ga_d_GW, Zn, O and H, at 450 eV, in a periodic amorphous cell of about 72 metal atoms, made self-consistent at the one k-point (¼, ¼, ¼). Each run begins with a rough one in PBEsol, which in a charged cell gives a BRMIX warning, as it starts from neutral atoms. Every run is a single point at a structure that r²SCAN relaxed in our DFT code, in a cell that a learned potential had quenched. A defect's structure is a minimum from a search about one site. It needn't be the lowest there, nor its charge the stable one. The cell has one defect for about 100 O, and a uniform background cancels any charge. Its O are matched to the perfect film's by the least movement, which also names any vacant site, and a distance from the defect is from the nearest of that site and its H. r²SCAN and LAK are meta-GGAs, and HSE06 is a screened hybrid. A quadrupole coupling, as NMR sees it, is C_Q = eQV_zz/h, where V_zz is the largest principal value in size of the electric field gradient at the nucleus, with the atoms at rest and no spin. η is that tensor's asymmetry, from 0 to 1, and near 1 the sign of C_Q means little. Q is 2.85783 for ²H, −25.58 for ¹⁷O, 772 for ¹¹⁵In, 107 for ⁷¹Ga and 122 for ⁶⁷Zn, in mb (Pyykkö, Mol. Phys. 116, 1328, 2018), the last good to 8%. The cores are frozen, so their polarisation is left out. The atoms described are any H, any hydroxyl's O, the nearest metal to any H on metal and, where electrons are trapped, the nearby metal or pair of metals whose spheres gain most s electrons in r²SCAN. Beside an H, those must also match the metals that hold the electrons in our DFT code. If that leaves no O or no metal, the most changed one is added, which is that within 4 Å whose 1s level the defect moves most, up or down. In, Ga and Zn count as bonded to O within 2.65, 2.35 and 2.5 Å, and to H within 2.45, 2.2 and 2.25, and H to O within 1.3.", "film's_making": "The film is modelled by 7 cubic, periodic and stoichiometric cells of 177 atoms, with no surface and no hydrogen of their own. A learned potential cooled each from a melt, at 30 K/ps from 1,900 to 700 K, at no pressure. Most compositions were cooled more slowly, but those like this one then tend to crystallise. 1 more of this film's cells was dropped for beginning to crystallise. r²SCAN relaxed the cells to zero pressure, though a cube keeps a shear stress of about 1 GPa, and aged them: it put a vacancy (neutral, and +2) or a proton at each O, or a hydride beside each metal atom, relaxed, undid that and relaxed again, and kept any form that was over 0.04 eV lower with no O–O or metal–metal bond. A wider search can still find lower ones. A sputtered or ALD film isn't made so, and its structure may differ.", "known_errors": "Against PySCF's r²SCAN with all electrons in 11 small molecules, the gradients at In, Ga and Zn were on average 10 to 12% too small with the usual potentials, and 2 to 4% with semicore ones, which free the next s and p shells. With either they were about 4% too small at O, and 3% too large at H. In four cells of amorphous InGaZnO₄, semicore potentials raised In's by 10%, Ga's by 9% and Zn's by 4%. No value here is corrected for that. In five defects' cells with the usual potentials, a cutoff of 600 eV or four k-points moved an element's in r²SCAN by under 1% on average. No larger cell was tried, and no second code has repeated a film.", "lab_check": "Against seven measured couplings of Zn, Ga and O in crystalline oxides and hydroxides, r²SCAN's median miss was 20%, which misses our bar of 15%, LAK's 20% and HSE06's 18%. r²SCAN's were 20 to 26% too small at three Ga, 43% at the one Zn, and up to 17% too large at three O. With semicore potentials, which we tried afterwards, its median miss was 18%. We found none at In or H, or in a film.", "series": "Quadrupole couplings: single H atoms in oxygen vacancies in amorphous In–Ga–Zn oxide (In:Ga:Zn = 10:1:1)", "cell": {"name": "cell 5, site 167", "atoms_with_no_defect": "In60 Ga6 Zn6 O105", "side_Å": 13.35, "film's_density_g/cm³": 6.57}, "charge": "+1", "hydrogen_is": "H on metal", "metals_about_the_vacant_site_in_the_perfect_film": "In3Zn", "atoms_within_4_Å_of_the_defect_or_described_below,_by_their_numbers_in_this_cell,_xyz_in_Å": "the vacant site: 0.01 -0.35 0.90; H 176: 0.00 0.00 0.00; In 32: 0.02 -1.53 -1.07; In 6: -1.23 1.43 0.65; O 172: -0.57 -2.73 0.72; O 121: -1.12 1.12 2.67; Zn 69: 2.15 -0.63 2.59; In 7: -1.32 -2.02 2.62; O 93: 0.52 2.82 0.27; O 108: -2.83 0.48 -0.32; O 81: -1.15 -0.76 -2.69; O 110: 2.01 -1.92 -1.52; O 86: 2.57 -2.24 1.61; O 99: 1.19 0.91 -2.93; Zn 67: -2.39 0.77 -2.18; O 117: -2.99 -1.08 2.13; O 145: 0.47 -2.42 3.56; O 87: 3.13 0.81 1.82; O 106: 1.40 0.34 4.07; Zn 70: 2.29 2.43 1.14; In 21: 1.18 -3.87 1.94; O 100: -1.57 2.38 -2.66; In 11: 0.26 2.12 3.96; O 139: -2.10 3.36 0.36", "nuclei": [{"nucleus": "²H of atom 176", "is": "an H on metal", "neighbours_(and_how_many_O_each_metal_has)": "In at 1.87 Å (4 O), In at 2.00 Å (4 O); nearest O at 2.88 and 2.88 Å", "C_Q_MHz": {"r²SCAN": 0.058, "LAK": 0.06, "HSE06": 0.06}, "η": {"r²SCAN": 0.16, "LAK": 0.16, "HSE06": 0.16}}, {"nucleus": "¹⁷O of atom 106", "is": "the most changed O within 4 Å", "neighbours_(and_how_many_O_each_metal_has)": "Zn at 1.93 Å (3 O), In at 2.03 Å (5 O), In at 2.11 Å (5 O)", "from_the_defect_Å": 3.52, "in_the_perfect_film": "Zn at 1.99 Å (4 O), In at 2.03 Å (5 O), In at 2.08 Å (5 O)", "moved_from_there_Å": 0.42, "in_the_perfect_film_in_r²SCAN": {"C_Q_MHz": 4.76, "η": 0.43}, "C_Q_MHz": {"r²SCAN": 4.36, "LAK": 4.02, "HSE06": 4.57}, "η": {"r²SCAN": 0.48, "LAK": 0.53, "HSE06": 0.44}}, {"nucleus": "¹¹⁵In of atom 32", "is": "the nearest metal to an H on metal", "neighbours": "O at 2.08, 2.14, 2.24 and 2.28 Å; H at 1.87 Å; nearest metal In at 3.12 Å", "from_the_defect_Å": 1.87, "in_the_perfect_film": "O at 2.07, 2.08, 2.13, 2.19 and 2.56 Å; nearest metal In at 3.29 Å", "moved_from_there_Å": 0.17, "in_the_perfect_film_in_r²SCAN": {"C_Q_MHz": 237, "η": 0.37}, "C_Q_MHz": {"r²SCAN": 139, "LAK": 138, "HSE06": 145}, "η": {"r²SCAN": 0.59, "LAK": 0.59, "HSE06": 0.59}}], "other_atoms_within_4_Å": {"columns": "the atom (and its neighbours), its distance from the defect in Å, C_Q in MHz in the perfect film in r²SCAN, the same here in r²SCAN, LAK and HSE06, and η here in r²SCAN", "rows": ["In 6 (4 O and 1 H, was 5 O) 2.00 159 140 138 150 0.63", "O 172 (In4) 2.46 -2.26 -2.88 -2.69 -3.09 0.97", "O 121 (In3) 2.57 4.64 4.14 3.73 4.45 0.27", "Zn 69 (3 O, was 4 O) 2.74 19.1 48.3 49.3 48.7 0.24", "In 7 (5 O) 2.75 -374 -422 -418 -451 0.27", "O 93 (In3Zn) 2.88 -3.07 3.03 2.79 3.20 0.87", "O 108 (In2Zn) 2.88 -5.97 -5.87 -5.44 -6.21 0.68", "O 81 (In3Zn) 3.02 -4.30 -2.99 -2.89 -3.09 0.86", "O 110 (In4) 3.17 -2.66 2.79 2.59 2.92 0.86", "O 86 (In3Zn) 3.25 2.63 3.19 3.07 3.23 0.19", "O 99 (In2Ga) 3.29 3.42 4.52 4.27 4.68 0.48", "Zn 67 (4 O, was 5 O) 3.32 -18.7 20.6 20.8 21.3 0.92", "O 117 (In3) 3.32 3.73 3.10 2.87 3.23 0.71", "O 145 (In3Zn) 3.40 3.45 2.25 2.15 2.41 0.77", "O 87 (InZn3) 3.45 -2.08 -2.52 -2.45 -2.65 0.48", "Zn 70 (4 O) 3.53 19.3 20.3 20.6 20.7 0.57", "In 21 (6 O) 3.84 -131 -134 -132 -142 0.58", "O 100 (In2Zn, was In3Zn) 3.90 -1.82 3.84 3.53 4.05 0.42", "In 11 (5 O) 3.94 202 180 178 189 0.61", "O 139 (In3) 3.98 5.12 4.59 4.14 4.93 0.61"]}, "run_times": ["r²SCAN ground state, with core levels and field gradients, in VASP, 2 runs (177 atoms): 831 to 963 s each on 16 vCPUs (AMD EPYC).", "LAK ground state, with core levels and field gradients, in VASP (177 atoms): 917 s on 16 vCPUs (Intel Xeon).", "HSE06 ground state, with core levels and field gradients, in VASP (177 atoms): 3,901 s on 16 vCPUs (AMD EPYC)."]}